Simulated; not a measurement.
{"property": "binding of a point defect to a dislocation", "host": "AlSb", "host_structure": "zinc-blende", "dislocation": "90° Shockley partial", "burgers_vector": "1/6⟨112⟩, 2.52 Å long", "line": "⟨110⟩", "glide_plane": "{111}", "core": "Al core", "form": "glide set, with the double-period reconstruction", "defect": "Se in place of Sb", "series": ["Substitutes for Sb, and its vacancy, at the 90° Shockley partial (Al core; double period) in AlSb, by defect", "Se in place of Sb at the dislocations of AlSb, by dislocation"], "definition": "The defect's energy in the perfect crystal less that at its best place found at the core, each over the same cell without it, so that a positive value means attraction. The defect is defined by the atoms added and removed, and may take any shape. The main value has the Fermi level at the middle of each method's own gap, and on each side the charge that HSE06 makes stable there, among those found. The cores' own bands keep their filling.", "cell": "A periodic cell of 576 atoms, 17.5 Å long along the line, has two straight dislocations of opposite sign, joined by a ribbon of intrinsic stacking fault. Each lies 21 Å from the nearest other, and the cell was strained to cancel its mean stress, except along the line. The two cores are chemically unlike, and can carry opposite charges, which shifts each one's electrostatic potential. One dislocation takes the defect.", "method": "Plane-wave PAW DFT in our DFT code, at 0 K, with no vibrations or spin–orbit coupling. Every run has a cutoff of 330 eV (the middle of its fade, and below the program's default for many elements), with our DFT code's larger frozen core for Sb, and Gaussian smearing of 0.01 eV. r²SCAN relaxed the structures, at its own lattice. The values in HSE06 and a dielectric-dependent r²SCAN hybrid (9.7% exact exchange, which is 1/ε∞ in r²SCAN) are single points on those. Each supercell's energy follows our DFT code's search for lower electronic states, magnetic ones included. The reference is a perfect supercell of 576 atoms with the same length along the line. Forces are under 0.02 eV/Å, at the k-point (¼, ¼, ¼). Charged cells have Kumagai and Oba's correction, with r²SCAN's static permittivity (a mean of 11.6), and the two cells are aligned by the potential at the atoms farthest from the cores. A charge counts only where our own test finds its carriers bound to the defect, and not spread through the cell or along a core. A carrier that only a hybrid's own relaxation would trap is missed.", "search": "At the core the learned potential PET-MAD made 64 relaxations, from unlike sites and from random leaps. At each charge of the main search another learned potential relaxed 44 starts. DFT relaxed 15 structures: the lowest of those and some sites picked for their strain or bonding, and at other charges its own lowest and some with a bond opened. The perfect crystal was searched likewise, with 5 in DFT.", "known_errors": "This kind of calculation missed its small check against measurements. In Si, r²SCAN binds neutral O 44% and neutral B 90% more strongly than measured, and neutral Au 53% more weakly, though measurements average over sites. A weaker check of sites, mostly against images of nitride alloys, passed with 9 of 10: in eight cases in GaN, AlN and diamond (four from one experiment) r²SCAN puts the solute on the observed side of the core, as its size alone would, and in GaN it picks the dislocation that gathers more Al, but not the one that gathers more Mg. Binding energies in other hosts, and the charge levels, are unchecked. In 15 repeats, a cell with 1.8 times the atoms changed r²SCAN's binding by 0.025 eV (3%) on average, and by up to 0.08 eV (20%) for a charged dopant in GaAs. In 5, a longer line changed it by 0.016 eV (1%) on average. In 29 random cases, two searches from different seeds, one twice as wide and neither with exchanges of atoms, gave main values within 0.05 eV in 25. For a vacancy and an interstitial in SiC they differed by 0.6 and 0.7 eV (19 and 66%). In 6 cases the energy at some charge differed by over 0.1 eV, so the other charges and the levels are less sure. On 67 bindings in 14 semiconductors, r²SCAN in VASP differed by 0.024 eV (2%) on average, and at most by 0.18 eV (43%), for Cu in InP. That leaves out five in which VASP ended in another spin state, and those in which it gave no value. In 58 tests of r²SCAN, PBEsol and RPBE on small cells, these settings gave forces within 0.5% of those at 600 eV with the default cores.", "doubts": ["A charged defect's binding here includes the electrostatic potential of a charged line, which depends on the distance to the other core, and in a real crystal on its screening."], "charge": {"at_the_core": 1, "in_the_perfect_crystal": 1}, "binding_energy_eV": {"r²SCAN": 0.65, "HSE06": 0.66, "dielectric-dependent r²SCAN hybrid": 0.67}, "agreement": "All find attraction. They span 0.02 eV, or 3% of their mean size.", "by_charge": {"+2": {"r²SCAN at the core": "4 Al at 2.54–2.62 Å, 1.0 μB, but not stable while the clean core is neutral, so the core itself may hold these carriers", "r²SCAN in the perfect crystal": "not calculated"}, "+1": {"r²SCAN at the core": "4 Al at 2.54–2.62 Å, 0.0 μB", "r²SCAN in the perfect crystal": "4 Al at 2.63 Å, 0.0 μB", "binding_eV": {"r²SCAN": 0.65, "HSE06": 0.66}}, "0": {"r²SCAN at the core": "changes the other dislocation's bonds, probably by passing carriers to it", "r²SCAN in the perfect crystal": "4 Al at 2.62–2.63 Å, 1.0 μB"}, "−1": {"r²SCAN at the core": "changes the other dislocation's bonds, probably by passing carriers to it", "r²SCAN in the perfect crystal": "4 Al at 2.62–2.64 Å, 0.0 μB"}, "−3": {"r²SCAN at the core": "not calculated", "r²SCAN in the perfect crystal": "leaves electrons in a band"}}, "charge_levels": {"about": "Transitions between the charges that count, in eV above the perfect crystal's valence edge, so with no shallow, hydrogen-like ones. HSE06 has only the charges that r²SCAN makes stable, or nearly so, in or near its gap, at the core or in the crystal. The core's are given only within the window in which the clean core stays neutral, as judged by the clean array's bands and by opening a bond to trap two carriers.", "r²SCAN": {"crystal's_gap": 1.52, "in_the_perfect_crystal": {"+1/0": 1.39}, "window": [0.31, 0.85], "at_the_core": "none found", "binding_eV_with_the_Fermi_level_at_the_window's_ends": [0.65, 0.65]}, "HSE06": {"crystal's_gap": 1.79, "in_the_perfect_crystal": {"+1/0": 1.62}, "window": [0.37, 1.15], "at_the_core": "none found", "binding_eV_with_the_Fermi_level_at_the_window's_ends": [0.66, 0.66]}}, "by_place": {"about": "r²SCAN's binding at each unlike place that it relaxed, with the charge +1 there and in the perfect crystal.", "columns": ["x from the core's middle (Å)", "y", "the clean site's volume (% over the crystal's)", "nearest atoms", "binding (eV)"], "rows": [[3.6, 3.0, -3.3, "4 Al at 2.54–2.62 Å", 0.65], [-3.7, 3.0, -2.5, "4 Al at 2.56–2.64 Å", 0.64], [-4.6, -0.8, -2.9, "4 Al at 2.56–2.66 Å", 0.59], [0.9, -0.7, 2.0, "4 Al at 2.55–2.83 Å", 0.53], [12.5, 10.0, 0.1, "4 Al at 2.62–2.64 Å", -0.01, "between the dislocations"], [-2.8, -4.3, 7.0, "3 Al at 2.55–2.57 Å", -0.09]]}, "structures_in_r²SCAN": {"about": "Of the main states. Atoms are given in Å from the guest, with z along the line, and at the core y normal to {111}. The crystal's nearest neighbours are 2.68 Å apart. A Löwdin charge depends on its basis, and suits only a comparison of the two places.", "clean_core": {"period_ang": 8.74, "in_8.74_ang_of_line": {"rings_of_3_4_5_or_7_atoms": {"5": 4, "7": 8}, "atoms_without_their_four_usual_neighbours": {"Al bonded to 1 Al and 3 Sb": 4}}, "shortest_and_longest_bonds_ang": {"Al–Sb": [2.62, 2.8], "Al–Al": [2.6, 2.6]}, "least_and_greatest_bond_angle_deg": [91, 136]}, "at_the_core": {"ang_from_the_core's_middle": 4.7, "side": "the extra half-plane's (compressed)", "clean_site's_Voronoi_volume_percent_over_the_crystal's": -3.3, "clean_site's_neighbours": {"Al": 4}, "electron's_potential_energy_at_the_clean_site_over_the_far_atoms'_eV": 0.45, "nearest_atoms": "4 Al at 2.54–2.62 Å", "ang_off_its_site": 0.04, "host_atoms_that_moved_over_0.3_bonds": 0, "Lowdin_charge_e": -0.14, "moment_added_to_the_cell_muB": 0.0, "charge_correction_eV": 0.06, "atoms": ["Se 0.00 0.00 0.00", "Al 2.42 0.77 0.01", "Al -1.20 0.83 2.12", "Al -1.19 0.73 -2.20", "Al -0.53 -2.55 0.30", "Al -2.90 -2.59 1.39", "Sb 0.60 -3.62 -1.96", "Sb -3.66 -0.09 2.03", "Sb -1.16 3.39 -2.18", "Sb 3.59 -0.19 -2.17", "Sb 3.62 -0.19 2.17", "Sb -1.14 3.47 2.15", "Sb 2.55 3.42 0.01", "Sb -0.05 -0.20 4.29", "Sb -3.67 -0.16 -2.27", "Sb -0.05 -0.20 -4.40", "Sb 0.92 -3.72 2.22", "Al 3.22 -2.86 -2.12"]}, "in_the_perfect_crystal": {"nearest_atoms": "4 Al at 2.63 Å", "ang_off_its_site": 0.0, "host_atoms_that_moved_over_0.3_bonds": 0, "Lowdin_charge_e": -0.15, "moment_added_to_the_cell_muB": 0.0, "charge_correction_eV": 0.06, "atoms": ["Se 0.00 0.00 0.00", "Al 2.48 0.88 0.00", "Al 0.00 -2.63 0.00", "Al -1.24 0.88 -2.15", "Al -1.24 0.88 2.15", "Sb -1.24 3.55 2.15", "Sb -3.76 -0.01 2.15", "Sb -1.24 3.55 -2.16", "Sb -3.76 -0.01 -2.16", "Sb 1.26 -3.53 2.18", "Sb 1.26 -3.53 -2.18", "Sb -2.51 -3.53 0.00", "Sb 3.75 -0.01 2.18", "Sb 3.75 -0.01 -2.18", "Sb 2.49 3.55 0.00", "Sb 0.01 -0.01 -4.34", "Sb 0.01 -0.01 4.34"]}}, "run_times": ["r²SCAN relaxation of the host alone in the dipole's cell, with a search for lower electronic states, in our DFT code (576 atoms): 659 s on 32 vCPUs (AMD EPYC).", "a search of a defect's sites and shapes, with the learned potential PET-MAD, 2 runs (576 atoms): 111 to 215 s each on 16 vCPUs (AMD EPYC 9755, Intel Xeon).", "r²SCAN relaxation of the defect in the dipole's cell, with a search for lower electronic states, in our DFT code, 15 runs (576 atoms): 39 to 130 s each on one H100.", "relaxations with a learned potential, and not DFT, 8 runs (576 atoms): 4 to 8 s each on one shared H100.", "HSE06 single point of the defect in the dipole's cell, with a search for lower electronic states, in our DFT code, 2 runs (576 atoms): 75 s each on one H100.", "HSE06 single point of the host alone in the dipole's cell, with a search for lower electronic states, in our DFT code (576 atoms): 63 s on one H100.", "r²SCAN relaxation of carriers that the clean core traps, in the dipole's cell, with a search for lower electronic states, in our DFT code, 2 runs (576 atoms): 35 to 84 s each on one H100.", "HSE06 single point of carriers that the clean core traps, in the dipole's cell, with a search for lower electronic states, in our DFT code (576 atoms): 69 s on one H100.", "dielectric-dependent r²SCAN hybrid single point of the defect in the dipole's cell, with a search for lower electronic states, in our DFT code (576 atoms): 101 s on one H100.", "dielectric-dependent r²SCAN hybrid single point of the host alone in the dipole's cell, with a search for lower electronic states, in our DFT code (576 atoms): 90 s on one H100.", "r²SCAN relaxation of the host alone in the perfect supercell, with a search for lower electronic states, in our DFT code (576 atoms): 31 s on one H100.", "r²SCAN relaxation of the defect in the perfect supercell, with a search for lower electronic states, in our DFT code, 5 runs (576 atoms): 39 to 91 s each on one H100.", "HSE06 single point of the defect in the perfect supercell, with a search for lower electronic states, in our DFT code, 3 runs (576 atoms): 75 to 76 s each on one H100.", "HSE06 single point of the host alone in the perfect supercell, with a search for lower electronic states, in our DFT code (576 atoms): 67 s on one H100.", "dielectric-dependent r²SCAN hybrid single point of the defect in the perfect supercell, with a search for lower electronic states, in our DFT code (576 atoms): 102 s on one H100.", "dielectric-dependent r²SCAN hybrid single point of the host alone in the perfect supercell, with a search for lower electronic states, in our DFT code (576 atoms): 93 s on one H100."]}